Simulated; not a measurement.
{"material": "amorphous SiO₂/largely crystalline HfO₂ with an oxide layer of 50% Nb and 50% Zr, at 10.9×10¹⁴ cations/cm²", "family": "thinner and thicker dipole layers between amorphous silica and largely crystalline hafnia", "design": {"dopant": "Zr", "codopant": "Nb", "share": 50, "cations": 12}, "added_cations_1e14_per_cm2": {"Nb": 5.44, "Zr": 5.44}, "method": "Learned potentials made this structure. NEP89 quenched the two films, and PET-MAD relaxed them, and then, with every mass set to 25 u, melted the middle of the stack at 5000 K, held it at 3200 K for 4.5 ps, cooled it to 1400 K in 9 ps and then to 100 K, and relaxed it. r²SCAN at 500 eV (PAW, Γ point, dipole correction) then relaxed it for up to 12 steps, towards 0.12 eV/Å. Atoms tagged 0 stayed where the potentials put them, and those tagged 2 moved as one body. The undoped stacks' and crystalline oxides' values were calculated beforehand in the DFT code, with the same PAW files. A threshold shift is the vacuum step of a blank, which is the same stack with a layer of HfO₂, less this stack's. The blank's layer has as many cations as this one. What HSE06 adds to the blank is taken from a blank with eight. No cell was tested for whether bonds still join the silica to the hafnia.", "check_against_measurements": "At this dose the method failed its check. With La, Al and Y, mean shifts from the blank were 0.37 V off, where predicting no shift gives 0.29, though the three came out in the measured order. From the stack with no layer, which wasn't the check's zero, they were 0.20 V off. The measured values were interpolated or scaled from other doses, and the other elements and quantities are unchecked at this one. No measured shift was compared for Nb. No measured shift was compared for Zr.", "limits": "There is no silicon channel, gate metal or fixed charge, and the layer was put at the interface by hand. The potentials have no explicit long-range electrostatics. PET-MAD's energies favour large dipoles more than r²SCAN's do, so it probably exaggerates differences between layers. The slab's free faces can set its gap. The melt's height is fixed by an assumed volume for each oxide, which the added thickness mostly repeats.", "note": "This is one small glass. Its step scatters from glass to glass by 0.6 to 1.2 V, depending on the layer, so only the mean of many is a prediction. A state's shares are as the DFT code divides it among the atoms, and another division would give other shares.", "zero_of_the_shifts": "The blank only adds HfO₂ to HfO₂, which should shift nothing, yet its vacuum step lies 0.41 ± 0.05 V from that of the stack with no layer, for an unknown cause. So the zero of these shifts is unsure by about that much, and those from the blank were mostly more negative than the measured ones. This layer's mean shift is negative from the blank and positive from the stack with no layer, so the calculation doesn't show which way it moves a threshold.", "threshold_shift_of_all_cells_V": {"mean": -0.252, "standard_error": 0.07, "cells": 127, "mean_from_the_stack_with_no_layer": 0.148}, "r2SCAN": {"vacuum_step_hafnia_less_silica_eV": -2.314, "slab_gap_eV": 3.054, "highest_filled_state_shares": {"O": 0.95, "Si": 0.03, "Hf": 0.0, "Zr": 0.01, "Nb": 0.0}, "lowest_empty_state_shares": {"O": 0.34, "Si": 0.0, "Hf": 0.05, "Zr": 0.08, "Nb": 0.53}, "threshold_shift_V": 0.431, "largest_force_left_eV_per_angstrom": 0.12, "dopants": {"Nb": {"effective_coordination_number": 4.74, "oxygen_bond_angstrom": 1.927, "share_of_its_oxygens_on_Si": 0.19, "share_of_its_oxygens_on_Hf": 0.48}, "Zr": {"effective_coordination_number": 5.26, "oxygen_bond_angstrom": 2.082, "share_of_its_oxygens_on_Si": 0.35, "share_of_its_oxygens_on_Hf": 0.5}}, "Si_O_Si_bridges": 40, "oxygens_on_one_Si": 16, "O_O_bonds": 0}, "structure_from_the_learned_potentials": {"cell_angstrom": [10.5, 10.5, 31.0], "elements": "O O O Si O O O Si Si Si O O O O Si O O O O O O O O O O Si Si O O O Si Si O Si O O Si O O O Si Si Si O Si O O Si O O O O O O O O Si O Si O O Si Si O Si O Si Si O Si O O O Hf O O Hf O O Hf O O O Hf O O Hf Hf Hf O O Hf Hf O O O Hf Hf O O O O O O O Hf O Hf Hf Hf O O O O O O O Hf O O Hf O O Hf O Hf O O O Hf Hf O Hf O O O O O O O O Hf Hf O O O Zr O Zr O Nb Nb O Nb O O O Nb O O O O O Nb O O O O O Zr O Zr O O O O O Nb O O O Zr Zr", "tags": "100111011010110110000010100110101110001000001010011100100010110000110111221221111112122221112211212222122111121212221111221121111111212112222121111111111111111111111111111111111111111", "positions_angstrom": [[7.806, 2.931, 11.575], [8.244, 7.063, 5.176], [1.873, 1.411, 6.995], [3.392, 6.494, 13.792], [10.37, 10.137, 15.081], [2.264, 6.362, 10.213], [1.326, 9.439, 7.264], [6.931, 7.399, 10.0], [10.022, 1.593, 9.672], [7.905, 9.722, 8.472], [6.847, 5.327, 12.132], [9.821, 8.393, 6.454], [6.932, 9.053, 9.632], [4.343, 5.687, 12.757], [4.308, 3.884, 6.384], [1.29, 9.731, 12.195], [5.474, 6.896, 10.59], [9.495, 9.501, 8.801], [7.973, 9.884, 5.261], [5.726, 4.216, 5.661], [7.394, 2.097, 5.528], [3.8, 10.243, 7.49], [8.78, 2.594, 15.702], [7.485, 3.846, 7.578], [7.33, 6.14, 8.999], [7.238, 3.66, 5.965], [0.405, 1.994, 6.745], [0.551, 0.435, 9.936], [8.062, 7.432, 11.141], [1.698, 5.361, 7.731], [3.688, 1.907, 14.982], [2.68, 9.256, 8.112], [2.506, 1.356, 11.272], [7.973, 10.43, 13.173], [10.383, 2.668, 10.917], [7.784, 0.582, 7.591], [1.443, 4.853, 6.201], [3.001, 4.612, 5.69], [4.725, 4.244, 10.573], [8.394, 4.509, 5.186], [8.338, 4.94, 8.436], [3.43, 1.327, 7.385], [1.965, 6.646, 8.67], [0.536, 7.417, 8.727], [7.214, 1.646, 10.812], [4.382, 4.26, 7.988], [9.095, 4.366, 9.708], [0.031, 8.687, 7.857], [7.431, 8.528, 7.433], [2.595, 9.563, 9.733], [6.049, 2.197, 9.804], [0.069, 8.161, 17.272], [0.649, 3.451, 6.108], [0.347, 5.81, 5.397], [8.48, 1.116, 9.908], [4.195, 2.248, 6.297], [9.213, 5.822, 5.712], [9.158, 5.789, 7.339], [5.387, 5.51, 11.497], [9.852, 1.128, 5.864], [1.682, 4.813, 12.049], [1.809, 10.475, 10.828], [8.248, 0.815, 6.037], [3.086, 7.684, 8.052], [8.273, 8.459, 6.018], [10.147, 2.132, 8.14], [1.55, 6.378, 11.67], [4.775, 3.187, 9.302], [3.798, 1.894, 8.857], [9.139, 3.753, 11.222], [7.019, 0.447, 11.912], [2.389, 5.72, 14.798], [9.2, 1.007, 23.548], [5.277, 9.843, 24.249], [6.234, 7.254, 17.099], [4.003, 2.701, 25.446], [5.476, 6.164, 23.936], [8.496, 9.706, 21.933], [9.547, 7.787, 23.119], [1.83, 4.17, 21.635], [1.292, 5.532, 18.003], [6.074, 2.564, 21.767], [0.787, 2.33, 21.993], [2.896, 7.726, 25.193], [1.735, 7.215, 19.699], [1.108, 4.377, 23.753], [5.37, 2.631, 23.906], [7.83, 0.964, 25.084], [0.439, 6.373, 23.736], [0.558, 1.363, 16.767], [4.362, 7.452, 19.358], [5.037, 9.287, 20.247], [2.656, 4.38, 25.056], [3.457, 9.681, 25.641], [8.952, 3.824, 23.24], [7.151, 6.862, 22.881], [0.038, 2.575, 24.013], [2.623, 0.808, 21.507], [6.076, 8.112, 24.738], [6.925, 5.951, 25.434], [3.862, 4.284, 23.411], [6.391, 4.349, 23.529], [9.898, 7.92, 20.165], [8.79, 9.485, 25.047], [1.202, 8.322, 24.283], [10.464, 5.976, 19.669], [4.7, 5.126, 18.053], [3.316, 9.03, 16.217], [7.689, 4.001, 21.57], [8.051, 7.586, 24.608], [5.705, 9.505, 22.099], [9.199, 2.634, 25.566], [2.979, 9.449, 20.645], [1.525, 2.71, 25.618], [1.627, 6.135, 25.497], [1.18, 0.718, 24.078], [0.786, 10.067, 21.648], [8.264, 7.745, 21.338], [9.485, 2.91, 18.391], [8.728, 5.631, 18.485], [10.288, 9.814, 23.485], [3.93, 7.754, 23.535], [3.28, 2.718, 21.661], [4.65, 3.039, 20.247], [6.214, 0.021, 25.824], [5.221, 3.431, 16.861], [4.422, 0.888, 20.521], [0.45, 4.015, 20.173], [10.237, 0.03, 19.021], [1.117, 9.112, 19.842], [10.317, 2.042, 19.972], [5.106, 4.8, 15.28], [7.962, 4.277, 24.932], [3.128, 2.879, 16.191], [6.493, 0.902, 23.52], [8.733, 5.656, 21.043], [10.033, 4.978, 16.151], [6.724, 2.716, 25.414], [9.355, 6.01, 24.944], [3.88, 0.904, 23.57], [4.081, 5.992, 25.455], [7.148, 0.606, 21.453], [2.756, 1.1, 25.217], [1.801, 1.447, 19.632], [6.667, 2.179, 17.453], [4.38, 7.505, 14.727], [1.026, 6.502, 16.061], [6.642, 10.4, 19.74], [2.434, 1.412, 17.59], [0.144, 7.172, 11.918], [10.154, 9.95, 17.132], [8.792, 4.053, 17.083], [4.113, 2.466, 18.404], [0.406, 8.585, 13.528], [0.921, 6.001, 21.817], [7.092, 10.358, 14.517], [2.412, 7.315, 12.748], [3.151, 6.183, 18.71], [2.9, 7.226, 17.048], [0.838, 2.584, 13.988], [9.08, 1.15, 13.344], [6.987, 4.749, 16.894], [9.501, 4.729, 12.401], [5.929, 6.422, 15.47], [10.19, 7.062, 14.413], [8.369, 10.148, 17.018], [6.78, 7.651, 20.02], [3.496, 2.483, 13.521], [8.989, 9.116, 13.043], [8.542, 6.462, 12.728], [5.271, 1.875, 15.37], [6.561, 0.471, 16.381], [6.28, 4.483, 20.106], [2.994, 0.5, 15.485], [5.028, 9.825, 16.895], [3.212, 4.734, 20.191], [7.382, 6.695, 14.441], [10.094, 1.591, 14.856], [1.736, 8.448, 14.991], [2.205, 9.853, 17.808], [8.505, 2.222, 20.94], [1.958, 2.906, 12.371], [6.604, 6.088, 18.724]]}, "structure_after_r2SCAN": {"cell_angstrom": [10.5, 10.5, 31.0], "elements": "O O O Si O O O Si Si Si O O O O Si O O O O O O O O O O Si Si O O O Si Si O Si O O Si O O O Si Si Si O Si O O Si O O O O O O O O Si O Si O O Si Si O Si O Si Si O Si O O O Hf O O Hf O O Hf O O O Hf O O Hf Hf Hf O O Hf Hf O O O Hf Hf O O O O O O O Hf O Hf Hf Hf O O O O O O O Hf O O Hf O O Hf O Hf O O O Hf Hf O Hf O O O O O O O O Hf Hf O O O Zr O Zr O Nb Nb O Nb O O O Nb O O O O O Nb O O O O O Zr O Zr O O O O O Nb O O O Zr Zr", "tags": "100111011010110110000010100110101110001000001010011100100010110000110111221221111112122221112211212222122111121212221111221121111111212112222121111111111111111111111111111111111111111", "positions_angstrom": [[7.829, 2.942, 11.58], [8.244, 7.063, 5.176], [1.873, 1.411, 6.995], [3.462, 6.53, 13.707], [10.421, 10.127, 14.965], [2.296, 6.358, 10.199], [1.326, 9.439, 7.264], [6.929, 7.413, 9.93], [10.032, 1.606, 9.671], [7.905, 9.722, 8.472], [6.88, 5.377, 12.06], [9.821, 8.393, 6.454], [6.904, 9.08, 9.613], [4.361, 5.708, 12.659], [4.308, 3.884, 6.384], [1.328, 9.759, 12.174], [5.476, 6.928, 10.538], [9.495, 9.501, 8.801], [7.973, 9.884, 5.261], [5.726, 4.216, 5.661], [7.394, 2.097, 5.528], [3.8, 10.243, 7.49], [8.891, 2.623, 15.524], [7.485, 3.846, 7.578], [7.292, 6.122, 8.959], [7.238, 3.66, 5.965], [0.405, 1.994, 6.745], [0.556, 0.441, 9.928], [8.123, 7.448, 11.004], [1.698, 5.361, 7.731], [3.85, 1.892, 14.786], [2.68, 9.256, 8.112], [2.545, 1.359, 11.218], [8.045, 10.434, 13.126], [10.41, 2.692, 10.896], [7.784, 0.582, 7.591], [1.443, 4.853, 6.201], [3.001, 4.612, 5.69], [4.732, 4.247, 10.547], [8.394, 4.509, 5.186], [8.338, 4.94, 8.436], [3.43, 1.327, 7.385], [1.965, 6.646, 8.67], [0.536, 7.417, 8.727], [7.228, 1.663, 10.813], [4.382, 4.26, 7.988], [9.099, 4.389, 9.712], [0.031, 8.687, 7.857], [7.431, 8.528, 7.433], [2.602, 9.554, 9.731], [6.063, 2.206, 9.804], [0.209, 8.165, 17.244], [0.649, 3.451, 6.108], [0.347, 5.81, 5.397], [8.493, 1.132, 9.913], [4.195, 2.248, 6.297], [9.213, 5.822, 5.712], [9.158, 5.789, 7.339], [5.419, 5.532, 11.421], [9.852, 1.128, 5.864], [1.675, 4.868, 12.057], [1.826, 10.491, 10.796], [8.248, 0.815, 6.037], [3.086, 7.684, 8.052], [8.273, 8.459, 6.018], [10.147, 2.132, 8.14], [1.571, 6.418, 11.641], [4.789, 3.181, 9.283], [3.798, 1.894, 8.857], [9.161, 3.762, 11.218], [7.04, 0.455, 11.911], [2.491, 5.746, 14.731], [9.376, 1.006, 23.31], [5.453, 9.842, 24.011], [6.293, 7.341, 16.945], [4.179, 2.7, 25.209], [5.652, 6.163, 23.698], [8.674, 9.721, 21.7], [9.72, 7.79, 22.891], [1.993, 4.156, 21.404], [1.433, 5.553, 17.839], [6.244, 2.566, 21.542], [0.939, 2.324, 21.766], [3.072, 7.725, 24.955], [1.918, 7.211, 19.55], [1.284, 4.376, 23.516], [5.546, 2.629, 23.668], [8.006, 0.963, 24.847], [0.615, 6.372, 23.498], [0.684, 1.344, 16.583], [4.579, 7.394, 19.234], [5.239, 9.319, 19.968], [2.832, 4.378, 24.818], [3.633, 9.68, 25.404], [9.121, 3.824, 23.008], [7.314, 6.871, 22.642], [0.214, 2.574, 23.775], [2.806, 0.802, 21.257], [6.252, 8.111, 24.5], [7.101, 5.95, 25.196], [4.038, 4.283, 23.173], [6.567, 4.348, 23.291], [10.077, 7.924, 19.976], [8.966, 9.484, 24.809], [1.378, 8.32, 24.046], [10.61, 5.986, 19.469], [4.832, 5.15, 17.836], [3.471, 9.042, 16.05], [7.846, 4.019, 21.344], [8.227, 7.584, 24.37], [5.868, 9.531, 21.832], [9.375, 2.632, 25.328], [3.174, 9.477, 20.333], [1.701, 2.708, 25.381], [1.803, 6.134, 25.259], [1.356, 0.717, 23.84], [0.994, 10.046, 21.432], [8.44, 7.769, 21.114], [9.618, 2.948, 18.191], [8.84, 5.648, 18.295], [10.464, 9.813, 23.247], [4.106, 7.753, 23.297], [3.442, 2.709, 21.436], [4.811, 3.051, 20.026], [6.39, 0.02, 25.586], [5.343, 3.486, 16.645], [4.602, 0.912, 20.27], [0.627, 4.023, 19.947], [10.386, 0.068, 18.851], [1.3, 9.101, 19.606], [10.471, 2.062, 19.745], [5.201, 4.828, 15.069], [8.138, 4.276, 24.694], [3.245, 2.856, 15.981], [6.669, 0.901, 23.282], [8.898, 5.664, 20.837], [10.16, 4.973, 16.005], [6.9, 2.715, 25.177], [9.531, 6.009, 24.706], [4.056, 0.903, 23.333], [4.257, 5.991, 25.217], [7.333, 0.634, 21.216], [2.932, 1.099, 24.979], [1.966, 1.48, 19.413], [6.851, 2.326, 17.297], [4.468, 7.547, 14.608], [1.125, 6.536, 15.951], [6.836, 10.471, 19.488], [2.59, 1.415, 17.388], [0.17, 7.212, 11.853], [10.258, 9.943, 16.996], [8.88, 4.085, 16.903], [4.255, 2.499, 18.188], [0.449, 8.628, 13.484], [1.078, 5.989, 21.592], [7.21, 10.379, 14.504], [2.452, 7.357, 12.698], [3.306, 6.2, 18.548], [3.055, 7.27, 16.935], [0.997, 2.563, 13.861], [9.192, 1.123, 13.229], [7.092, 4.874, 16.65], [9.522, 4.756, 12.386], [6.054, 6.434, 15.34], [10.274, 7.083, 14.345], [8.471, 10.13, 16.94], [6.989, 7.736, 19.769], [3.688, 2.533, 13.348], [9.014, 9.092, 12.971], [8.6, 6.519, 12.61], [5.418, 1.874, 15.237], [6.685, 0.522, 16.353], [6.414, 4.529, 19.92], [3.168, 0.473, 15.245], [5.099, 9.948, 16.907], [3.382, 4.734, 19.992], [7.474, 6.836, 14.319], [10.214, 1.615, 14.721], [1.807, 8.484, 14.942], [2.313, 9.865, 17.61], [8.669, 2.248, 20.722], [2.109, 2.968, 12.265], [6.71, 6.146, 18.529]]}, "run_times": ["melt and quench of 2 cells with the learned potential PET-MAD, 64 runs (183 atoms): 2,606 to 5,944 s each on 4 vCPUs (AMD EPYC, Intel Xeon).", "r²SCAN relaxation, 127 runs (183 atoms): 111 to 763 s each on 16 vCPUs (AMD EPYC, Intel Xeon).", "HSE06 single point, 4 runs (183 atoms): 611 to 882 s each on 16 vCPUs (AMD EPYC, Intel Xeon)."]}